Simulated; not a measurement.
{"formula": "Li3NpTi2S6", "space_group": "P-1", "property": "band gap", "method": {"name": "HSE06, without phonons or spin–orbit coupling", "program": "dft", "known_error": "We have no test on such magnets, and in our tests on four magnetic dioxides of actinides HSE06 missed the measured gap by 0.3 eV on average."}, "notes": ["The least direct gap is taken within one spin.", "HSE06 can hold up moments and open a false gap in a compound that is really a metal, as many with one d electron or a mixed valence are.", "HSE06 with spin–orbit coupling isn't set up here for magnets.", "Spin–orbit coupling, which is left out, splits a partly filled f shell, and may change this gap markedly.", "Coordinates of k are in the reciprocal axes of the conventional cell.", "The remaining notes are on the crystal's structure and ground state.", "A partly filled 5f shell has several states in r²SCAN, and a calculation can end in one that is up to 0.1 eV per atom above the lowest, with another gap and another ranking of the magnetic orders. An order of the 5f electrons can distort a crystal far more here than it really does: in our tests it strained a cubic one by 3.5%.", "The ground state's moments on neptunium are the spins alone, without the orbital moments that spin–orbit coupling brings. The real moments on neptunium, and their order, may be quite different, or they may vanish.", "r²SCAN puts the filled 5f levels of neptunium too high and the empty ones too low, which can close a gap, and then makes its magnetic order unreliable.", "r²SCAN can give a metal moments that are too large, or that the real one lacks, and can choose the wrong order."], "caution": "Some of these results are doubtful; see the notes after them.", "structure": {"cell": {"a": 6.427, "b": 7.435, "c": 9.763, "alpha": 77.84, "beta": 77.67, "gamma": 73.69}, "sites": [["Li", "1a", 0, 0, 0], ["Li", "1h", 0.5, 0.5, 0.5], ["Li", "2i", 0.0073, 0.3361, 0.6621], ["Li", "2i", 0.4895, 0.1638, 0.8401], ["Np", "1c", 0, 0.5, 0], ["Np", "1f", 0.5, 0, 0.5], ["Ti", "2i", 0.0092, 0.1587, 0.343], ["Ti", "2i", 0.4906, 0.6558, 0.8417], ["S", "2i", 0.2269, 0.8347, 0.4201], ["S", "2i", 0.2357, 0.9797, 0.7581], ["S", "2i", 0.243, 0.3378, 0.4014], ["S", "2i", 0.258, 0.5158, 0.7413], ["S", "2i", 0.2637, 0.1644, 0.1005], ["S", "2i", 0.2729, 0.6627, 0.0834]], "relaxed_in": "r²SCAN", "starting_structure": "a calculated one from the Alexandria database"}, "values": {"band_gap_eV": 0.74, "gap_type": "indirect", "valence_top_at": "Γ", "conduction_bottom_at": "zone-boundary point k = (0.5, 0, 0.5)", "least_direct_gap_eV": 0.78, "least_direct_gap_at": "zone-boundary point k = (0.5, 0, 0.5)", "band_gap_with_spin_orbit_eV": null}, "ground_state": {"method": "r²SCAN", "program": "dft", "energy_above_hull_meV_per_atom": 43, "band_gap_eV": 0.0, "band_gap_with_spin_orbit_eV": 0.0, "magnetic_order": "ferromagnetic", "kind_of_order_is_decided_in_this_method": false}, "notes_on_the_results": {"notes": ["Both edges belong to the majority spin.", "HSE06's state is the lower of two that were found with the d or f orbitals filled differently, by 5 meV per atom.", "The structure was relaxed as a metal's, since r²SCAN leaves it no gap.", "The remaining notes are on the crystal's structure and ground state.", "The crystal's relaxation began in space group C2/m with 12 atoms in the primitive cell, and didn't keep that symmetry.", "The magnetic order is undecided, since an order that lay near or below parallel spins in rougher runs has no final run on this structure.", "The ground state's bands, in r²SCAN, touch or overlap only slightly, and that functional can close a real gap."]}, "run_times": {"this_property": ["HSE06 single point with band energies, 3 runs (24 atoms, 48 k-points, spin-polarised): from 28 min (bands at 7 k-points) to 1.9 h (bands at 10 k-points) on 32 vCPUs (Intel Xeon), summing to 2.9 h.", "PBEsol+U single point, 2 runs (24 atoms, 8 k-points, spin-polarised): 20 s to 5.8 min each on 4 vCPUs (Intel Xeon).", "PBEsol+U search for the lowest filling of the orbitals (24 atoms, 8 k-points, spin-polarised, light settings): 7.5 min on 4 vCPUs (Intel Xeon).", "Together these used 95 vCPU-hours."]}}